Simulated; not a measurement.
{"material": "monolayer HfS₂ on Al(100)", "family": "contacts to monolayer semiconductors", "design": {"channel": "HfS2", "contact": "Al", "face": "(100)"}, "system": "monolayer HfS₂ on Al(100)", "channel": "HfS₂", "contact": "Al", "contact_structure": "fcc", "contact_face": "(100)", "method": "One unstrained sheet on a slab of the contact, relaxed in r²SCAN+rVV10 by our DFT code, with 0.1 eV of Gaussian smearing, from a structure that the learned potential PET-MAD had chosen and relaxed. The free sheet's HSE06 band edges, with spin–orbit shifts from r²SCAN in VASP, are placed by the electrostatic potential at the sheet's innermost atoms. The values are the cells' weighted mean.", "check_against_measurements": {"summary": "Against published spectra of 18 monolayers on clean conductors (such as those of Bruix et al.), hole barriers were 0.20 eV off (root mean square, and 0.64 at worst), and the change from one channel to another 0.13 eV off, while three monolayer transistors' electron barriers (Xing et al. and Liu et al.) were 0.16 to 0.63 eV under the calculated ones. The change from one contact to another is much less sure: in those spectra it was 0.23 eV off, no better than predicting no change (0.20), and in devices, mostly of thicker flakes that were calculated as one sheet, it was 0.34 eV off against 0.42, a gain that rests on one laboratory's series, with only 5 of 14 large calculated changes measured at half their size or more. One more measured contact gave no result, as its relaxation didn't settle. A later comparison, with one spectrum each of MoSSe, WSSe, PtTe₂, phosphorene, arsenene and PbI₂ (such as that of Sakano et al.), was worse: their hole barriers were 0.38 eV off (0.73 for phosphorene), and a change of channel 0.41 eV, against 0.73 for predicting none. Beyond those, only the dichalcogenides of Mo and W, PtSe₂, InSe and GaSe were compared. The other properties, the metallic compounds and most of the other contacts weren't.", "properties": {"electron barrier": {"bar": "missed, with an error of 0.23 eV in a change of contact in spectra, against 0.20 for predicting no change, though it met the bar in devices and, over all the spectra, for a change of channel", "least_change_taken_as_resolved": "0.45 eV"}, "hole barrier": {"bar": "missed, with an error of 0.23 eV in a change of contact in spectra, against 0.20 for predicting no change, though it met the bar in devices and, over all the spectra, for a change of channel", "least_change_taken_as_resolved": "0.45 eV"}}, "failed": {"a barrier's change between two contacts, against spectra": "an error in a change of 0.23 eV, against a bar of 0.40 and 0.20 for predicting no change, though it beat that against devices"}}, "limits": "This is an ideal, clean and static contact to an undoped sheet, unlike a metal that is evaporated straight onto one. The free sheet's edges are moved rigidly, which leaves out the contact's screening of the gap and the mixing of their states. Barriers read from transistors can be far lower. Only pure Fe, Co and Ni have spin, and no charge density wave is looked for, though a contact's free top layer can relax into one. The sheet can shift one thin slab's work function by up to about 0.3 eV.", "definitions": "The electron barrier is the sheet's conduction edge less the Fermi level, and the hole barrier the Fermi level less its valence edge. The spacing is between the two facing planes of atoms. The work of separation parts the two without letting either relax.", "free_sheet": {"structure": "1T", "lattice_A": [3.633, 3.633], "ionisation_energy_eV": 6.946, "electron_affinity_eV": 4.893}, "values": {"electron_barrier_eV": 0.309, "hole_barrier_eV": 1.744, "work_function_of_slab_underside_eV": 4.378, "vacuum_level_change_on_adding_sheet_eV": 0.755, "rigid_work_of_separation_J_per_m2": 0.407, "spacing_between_outer_planes_A": 2.963}, "cells": [{"contact_thickness": "5 planes", "contact_strains": [0.0102, -0.0219], "area_A2": 125.75, "weight": 0.5, "values": {"electron_barrier_eV": 0.327, "hole_barrier_eV": 1.726, "work_function_of_slab_underside_eV": 4.425, "vacuum_level_change_on_adding_sheet_eV": 0.73, "rigid_work_of_separation_J_per_m2": 0.392, "spacing_between_outer_planes_A": 2.997}, "largest_force_eV_per_A": 0.017, "structure_from_learned_potential": {"cell_A": [[0.0, 6.293, 0.0], [-19.983, -3.146, 0.0], [0.0, 0.0, 27.867]], "symbols": ["Hf", "S", "S", "Hf", "S", "S", "Hf", "S", "S", "Hf", "S", "S", "Hf", "S", "S", "Hf", "S", "S", "Hf", "S", "S", "Hf", "S", "S", "Hf", "S", "S", "Hf", "S", "S", "Hf", "S", "S", "Al", "Al", "Al", "Al", "Al", "Al", "Al", "Al", "Al", "Al", "Al", "Al", "Al", "Al", "Al", "Al", "Al", "Al", "Al", "Al", "Al", "Al", "Al", "Al", "Al", "Al", "Al", "Al", "Al", "Al", "Al", "Al", "Al", "Al", "Al", "Al", "Al", "Al", "Al", "Al", "Al", "Al", "Al", "Al", "Al", "Al", "Al", "Al", "Al", "Al", "Al", "Al", "Al", "Al", "Al", "Al", "Al", "Al", "Al", "Al", "Al", "Al", "Al", "Al", "Al", "Al", "Al", "Al", "Al", "Al", "Al", "Al", "Al", "Al", "Al", "Al", "Al", "Al", "Al", "Al"], "positions_A": [[-21.696, 4.018, 19.456], [-21.706, 6.123, 20.862], [-19.902, 5.07, 17.973], [-18.054, 4.024, 19.416], [-18.04, 6.121, 20.845], [-16.218, 5.084, 17.933], [-19.877, 7.161, 19.447], [-19.865, 9.269, 20.859], [-18.066, 8.201, 17.961], [-14.398, 4.054, 19.433], [-14.404, 6.152, 20.85], [-12.574, 5.102, 17.95], [-16.224, 7.186, 19.42], [-16.227, 9.286, 20.84], [-14.392, 8.26, 17.946], [-10.776, 4.046, 19.425], [-10.773, 6.137, 20.855], [-8.942, 5.1, 17.942], [-12.579, 7.192, 19.426], [-12.582, 9.289, 20.854], [-10.745, 8.232, 17.937], [-7.141, 4.031, 19.448], [-7.151, 6.128, 20.867], [-5.348, 5.052, 17.938], [-8.955, 7.2, 19.446], [-8.968, 9.29, 20.866], [-7.16, 8.244, 17.938], [-3.544, 4.019, 19.435], [-3.543, 6.112, 20.856], [-1.733, 5.07, 17.951], [-5.355, 7.158, 19.42], [-5.34, 9.247, 20.86], [-3.531, 8.194, 17.938], [-2.446, 5.118, 15.28], [-1.208, 2.556, 15.131], [0.034, 0.011, 15.107], [-4.974, 3.964, 15.164], [-3.72, 1.408, 15.299], [-7.485, 2.722, 15.229], [-6.232, 0.194, 15.114], [-11.272, 4.124, 15.114], [-10.033, 1.584, 15.241], [-8.746, -0.992, 15.315], [-13.746, 2.912, 15.221], [-12.518, 0.358, 15.144], [-16.242, 1.775, 15.123], [-14.992, -0.803, 15.176], [-18.717, 0.609, 15.177], [-17.492, -1.953, 15.172], [-1.873, 0.688, 13.147], [-0.624, 4.425, 13.147], [-19.358, -1.278, 13.147], [-4.371, -0.492, 13.147], [-3.122, 3.245, 13.147], [-6.869, 4.621, 13.147], [-5.62, 2.065, 13.147], [-10.616, -0.295, 13.147], [-9.367, 3.442, 13.147], [-8.118, 0.885, 13.147], [-13.114, -1.475, 13.147], [-11.865, 2.262, 13.147], [-15.612, 3.638, 13.147], [-14.363, 1.082, 13.147], [-18.109, 2.458, 13.147], [-16.86, -0.098, 13.147], [-1.249, 2.556, 11.103], [0.0, 0.0, 11.103], [-18.734, 0.59, 11.103], [-3.747, 1.377, 11.103], [-2.498, 5.113, 11.103], [-6.245, 0.197, 11.103], [-4.996, 3.933, 11.103], [-9.991, 1.573, 11.103], [-8.742, -0.983, 11.103], [-7.494, 2.753, 11.103], [-12.489, 0.393, 11.103], [-11.24, 4.13, 11.103], [-14.987, -0.787, 11.103], [-13.738, 2.95, 11.103], [-17.485, -1.966, 11.103], [-16.236, 1.77, 11.103], [-0.624, 4.425, 9.044], [-19.358, -1.278, 9.044], [-18.109, 2.458, 9.044], [-3.122, 3.245, 9.044], [-1.873, 0.688, 9.044], [-5.62, 2.065, 9.044], [-4.371, -0.492, 9.044], [-9.367, 3.442, 9.044], [-8.118, 0.885, 9.044], [-6.869, 4.621, 9.044], [-11.865, 2.262, 9.044], [-10.616, -0.295, 9.044], [-14.363, 1.082, 9.044], [-13.114, -1.475, 9.044], [-16.86, -0.098, 9.044], [-15.612, 3.638, 9.044], [0.0, 0.0, 7.0], [-18.734, 0.59, 7.0], [-17.485, -1.966, 7.0], [-2.498, 5.113, 7.0], [-1.249, 2.556, 7.0], [-4.996, 3.933, 7.0], [-3.747, 1.377, 7.0], [-8.742, -0.983, 7.0], [-7.494, 2.753, 7.0], [-6.245, 0.197, 7.0], [-11.24, 4.13, 7.0], [-9.991, 1.573, 7.0], [-13.738, 2.95, 7.0], [-12.489, 0.393, 7.0], [-16.236, 1.77, 7.0], [-14.987, -0.787, 7.0]]}, "structure_after_dft": {"cell_A": [[0.0, 6.293, 0.0], [-19.983, -3.146, 0.0], [0.0, 0.0, 27.867]], "symbols": ["Hf", "S", "S", "Hf", "S", "S", "Hf", "S", "S", "Hf", "S", "S", "Hf", "S", "S", "Hf", "S", "S", "Hf", "S", "S", "Hf", "S", "S", "Hf", "S", "S", "Hf", "S", "S", "Hf", "S", "S", "Al", "Al", "Al", "Al", "Al", "Al", "Al", "Al", "Al", "Al", "Al", "Al", "Al", "Al", "Al", "Al", "Al", "Al", "Al", "Al", "Al", "Al", "Al", "Al", "Al", "Al", "Al", "Al", "Al", "Al", "Al", "Al", "Al", "Al", "Al", "Al", "Al", "Al", "Al", "Al", "Al", "Al", "Al", "Al", "Al", "Al", "Al", "Al", "Al", "Al", "Al", "Al", "Al", "Al", "Al", "Al", "Al", "Al", "Al", "Al", "Al", "Al", "Al", "Al", "Al", "Al", "Al", "Al", "Al", "Al", "Al", "Al", "Al", "Al", "Al", "Al", "Al", "Al", "Al", "Al"], "positions_A": [[-21.694, 4.018, 19.599], [-21.717, 6.118, 21.02], [-19.861, 5.069, 18.169], [-18.061, 4.026, 19.658], [-18.069, 6.13, 21.077], [-16.235, 5.082, 18.201], [-19.879, 7.167, 19.626], [-19.895, 9.268, 21.054], [-18.045, 8.219, 18.194], [-14.414, 4.038, 19.658], [-14.394, 6.141, 21.074], [-12.619, 5.085, 18.159], [-16.237, 7.18, 19.669], [-16.234, 9.282, 21.088], [-14.429, 8.237, 18.19], [-10.78, 4.037, 19.579], [-10.753, 6.128, 21.008], [-8.963, 5.087, 18.07], [-12.593, 7.183, 19.62], [-12.563, 9.282, 21.042], [-10.788, 8.224, 18.112], [-7.142, 4.028, 19.557], [-7.147, 6.124, 20.978], [-5.333, 5.059, 18.082], [-8.958, 7.189, 19.567], [-8.954, 9.28, 20.988], [-7.157, 8.231, 18.074], [-3.53, 4.018, 19.57], [-3.545, 6.114, 20.994], [-1.699, 5.067, 18.121], [-5.342, 7.163, 19.548], [-5.343, 9.256, 20.982], [-3.511, 8.201, 18.082], [-2.479, 5.115, 15.178], [-1.228, 2.557, 15.095], [0.021, 0.006, 15.096], [-4.994, 3.946, 15.118], [-3.742, 1.394, 15.228], [-7.488, 2.73, 15.16], [-6.245, 0.189, 15.08], [-11.263, 4.132, 15.08], [-10.012, 1.58, 15.155], [-8.752, -0.997, 15.267], [-13.742, 2.946, 15.135], [-12.503, 0.388, 15.097], [-16.239, 1.774, 15.105], [-14.988, -0.785, 15.124], [-18.724, 0.594, 15.12], [-17.483, -1.963, 15.118], [-1.873, 0.688, 13.071], [-0.624, 4.425, 13.071], [-19.358, -1.278, 13.071], [-4.371, -0.492, 13.071], [-3.122, 3.245, 13.071], [-6.869, 4.621, 13.071], [-5.62, 2.065, 13.071], [-10.616, -0.295, 13.071], [-9.367, 3.442, 13.071], [-8.118, 0.885, 13.071], [-13.114, -1.475, 13.071], [-11.865, 2.262, 13.071], [-15.612, 3.638, 13.071], [-14.363, 1.082, 13.071], [-18.109, 2.458, 13.071], [-16.86, -0.098, 13.071], [-1.249, 2.556, 11.02], [0.0, 0.0, 11.02], [-18.734, 0.59, 11.02], [-3.747, 1.377, 11.02], [-2.498, 5.113, 11.02], [-6.245, 0.197, 11.02], [-4.996, 3.933, 11.02], [-9.991, 1.573, 11.02], [-8.742, -0.983, 11.02], [-7.494, 2.753, 11.02], [-12.489, 0.393, 11.02], [-11.24, 4.13, 11.02], [-14.987, -0.787, 11.02], [-13.738, 2.95, 11.02], [-17.485, -1.966, 11.02], [-16.236, 1.77, 11.02], [-0.624, 4.425, 8.972], [-19.358, -1.278, 8.972], [-18.109, 2.458, 8.972], [-3.122, 3.245, 8.972], [-1.873, 0.688, 8.972], [-5.62, 2.065, 8.972], [-4.371, -0.492, 8.972], [-9.367, 3.442, 8.972], [-8.118, 0.885, 8.972], [-6.869, 4.621, 8.972], [-11.865, 2.262, 8.972], [-10.616, -0.295, 8.972], [-14.363, 1.082, 8.972], [-13.114, -1.475, 8.972], [-16.86, -0.098, 8.972], [-15.612, 3.638, 8.972], [0.0, 0.0, 6.918], [-18.734, 0.59, 6.918], [-17.485, -1.966, 6.918], [-2.498, 5.113, 6.918], [-1.249, 2.556, 6.918], [-4.996, 3.933, 6.918], [-3.747, 1.377, 6.918], [-8.742, -0.983, 6.918], [-7.494, 2.753, 6.918], [-6.245, 0.197, 6.918], [-11.24, 4.13, 6.918], [-9.991, 1.573, 6.918], [-13.738, 2.95, 6.918], [-12.489, 0.393, 6.918], [-16.236, 1.77, 6.918], [-14.987, -0.787, 6.918]]}}, {"contact_thickness": "6 planes", "contact_strains": [0.0102, -0.0219], "area_A2": 125.75, "weight": 0.5, "values": {"electron_barrier_eV": 0.292, "hole_barrier_eV": 1.761, "work_function_of_slab_underside_eV": 4.332, "vacuum_level_change_on_adding_sheet_eV": 0.78, "rigid_work_of_separation_J_per_m2": 0.422, "spacing_between_outer_planes_A": 2.929}, "largest_force_eV_per_A": 0.007, "structure_from_learned_potential": {"cell_A": [[0.0, 6.293, 0.0], [-19.983, -3.146, 0.0], [0.0, 0.0, 29.867]], "symbols": ["Hf", "S", "S", "Hf", "S", "S", "Hf", "S", "S", "Hf", "S", "S", "Hf", "S", "S", "Hf", "S", "S", "Hf", "S", "S", "Hf", "S", "S", "Hf", "S", "S", "Hf", "S", "S", "Hf", "S", "S", "Al", "Al", "Al", "Al", "Al", "Al", "Al", "Al", "Al", "Al", "Al", "Al", "Al", "Al", "Al", "Al", "Al", "Al", "Al", "Al", "Al", "Al", "Al", "Al", "Al", "Al", "Al", "Al", "Al", "Al", "Al", "Al", "Al", "Al", "Al", "Al", "Al", "Al", "Al", "Al", "Al", "Al", "Al", "Al", "Al", "Al", "Al", "Al", "Al", "Al", "Al", "Al", "Al", "Al", "Al", "Al", "Al", "Al", "Al", "Al", "Al", "Al", "Al", "Al", "Al", "Al", "Al", "Al", "Al", "Al", "Al", "Al", "Al", "Al", "Al", "Al", "Al", "Al", "Al", "Al", "Al", "Al", "Al", "Al", "Al", "Al", "Al", "Al", "Al", "Al", "Al", "Al", "Al", "Al", "Al", "Al"], "positions_A": [[-21.706, 4.013, 21.457], [-21.717, 6.119, 22.864], [-19.911, 5.065, 19.975], [-18.063, 4.021, 21.419], [-18.049, 6.118, 22.848], [-16.228, 5.081, 19.937], [-19.886, 7.157, 21.448], [-19.875, 9.264, 22.86], [-18.075, 8.198, 19.964], [-14.406, 4.051, 21.435], [-14.411, 6.151, 22.853], [-12.584, 5.1, 19.951], [-16.233, 7.184, 21.423], [-16.236, 9.284, 22.843], [-14.402, 8.258, 19.948], [-10.784, 4.045, 21.425], [-10.78, 6.135, 22.855], [-8.95, 5.099, 19.941], [-12.587, 7.192, 21.427], [-12.589, 9.287, 22.854], [-10.753, 8.231, 19.938], [-7.15, 4.028, 21.448], [-7.16, 6.125, 22.867], [-5.357, 5.049, 19.938], [-8.963, 7.198, 21.446], [-8.977, 9.288, 22.865], [-7.168, 8.242, 19.938], [-3.554, 4.015, 21.435], [-3.553, 6.107, 22.857], [-1.742, 5.066, 19.952], [-5.364, 7.155, 21.42], [-5.35, 9.243, 22.86], [-3.54, 8.19, 19.939], [-2.445, 5.123, 17.285], [-1.208, 2.56, 17.13], [0.036, 0.014, 17.106], [-4.97, 3.964, 17.163], [-3.718, 1.409, 17.304], [-7.484, 2.725, 17.228], [-6.23, 0.194, 17.115], [-11.268, 4.125, 17.113], [-10.03, 1.583, 17.241], [-8.743, -0.991, 17.319], [-13.743, 2.915, 17.219], [-12.515, 0.36, 17.144], [-16.239, 1.776, 17.123], [-14.989, -0.802, 17.174], [-18.714, 0.61, 17.177], [-17.488, -1.952, 17.172], [-1.873, 0.688, 15.148], [-0.624, 4.425, 15.148], [-19.358, -1.278, 15.148], [-4.371, -0.492, 15.148], [-3.122, 3.245, 15.148], [-6.869, 4.621, 15.148], [-5.62, 2.065, 15.148], [-10.616, -0.295, 15.148], [-9.367, 3.442, 15.148], [-8.118, 0.885, 15.148], [-13.114, -1.475, 15.148], [-11.865, 2.262, 15.148], [-15.612, 3.638, 15.148], [-14.363, 1.082, 15.148], [-18.109, 2.458, 15.148], [-16.86, -0.098, 15.148], [-1.249, 2.556, 13.121], [0.0, 0.0, 13.121], [-18.734, 0.59, 13.121], [-3.747, 1.377, 13.121], [-2.498, 5.113, 13.121], [-6.245, 0.197, 13.121], [-4.996, 3.933, 13.121], [-9.991, 1.573, 13.121], [-8.742, -0.983, 13.121], [-7.494, 2.753, 13.121], [-12.489, 0.393, 13.121], [-11.24, 4.13, 13.121], [-14.987, -0.787, 13.121], [-13.738, 2.95, 13.121], [-17.485, -1.966, 13.121], [-16.236, 1.77, 13.121], [-0.624, 4.425, 11.075], [-19.358, -1.278, 11.075], [-18.109, 2.458, 11.075], [-3.122, 3.245, 11.075], [-1.873, 0.688, 11.075], [-5.62, 2.065, 11.075], [-4.371, -0.492, 11.075], [-9.367, 3.442, 11.075], [-8.118, 0.885, 11.075], [-6.869, 4.621, 11.075], [-11.865, 2.262, 11.075], [-10.616, -0.295, 11.075], [-14.363, 1.082, 11.075], [-13.114, -1.475, 11.075], [-16.86, -0.098, 11.075], [-15.612, 3.638, 11.075], [0.0, 0.0, 9.041], [-18.734, 0.59, 9.041], [-17.485, -1.966, 9.041], [-2.498, 5.113, 9.041], [-1.249, 2.556, 9.041], [-4.996, 3.933, 9.041], [-3.747, 1.377, 9.041], [-8.742, -0.983, 9.041], [-7.494, 2.753, 9.041], [-6.245, 0.197, 9.041], [-11.24, 4.13, 9.041], [-9.991, 1.573, 9.041], [-13.738, 2.95, 9.041], [-12.489, 0.393, 9.041], [-16.236, 1.77, 9.041], [-14.987, -0.787, 9.041], [-19.358, -1.278, 7.0], [-18.109, 2.458, 7.0], [-16.86, -0.098, 7.0], [-1.873, 0.688, 7.0], [-0.624, 4.425, 7.0], [-4.371, -0.492, 7.0], [-3.122, 3.245, 7.0], [-8.118, 0.885, 7.0], [-6.869, 4.621, 7.0], [-5.62, 2.065, 7.0], [-10.616, -0.295, 7.0], [-9.367, 3.442, 7.0], [-13.114, -1.475, 7.0], [-11.865, 2.262, 7.0], [-15.612, 3.638, 7.0], [-14.363, 1.082, 7.0]]}, "structure_after_dft": {"cell_A": [[0.0, 6.293, 0.0], [-19.983, -3.146, 0.0], [0.0, 0.0, 29.867]], "symbols": ["Hf", "S", "S", "Hf", "S", "S", "Hf", "S", "S", "Hf", "S", "S", "Hf", "S", "S", "Hf", "S", "S", "Hf", "S", "S", "Hf", "S", "S", "Hf", "S", "S", "Hf", "S", "S", "Hf", "S", "S", "Al", "Al", "Al", "Al", "Al", "Al", "Al", "Al", "Al", "Al", "Al", "Al", "Al", "Al", "Al", "Al", "Al", "Al", "Al", "Al", "Al", "Al", "Al", "Al", "Al", "Al", "Al", "Al", "Al", "Al", "Al", "Al", "Al", "Al", "Al", "Al", "Al", "Al", "Al", "Al", "Al", "Al", "Al", "Al", "Al", "Al", "Al", "Al", "Al", "Al", "Al", "Al", "Al", "Al", "Al", "Al", "Al", "Al", "Al", "Al", "Al", "Al", "Al", "Al", "Al", "Al", "Al", "Al", "Al", "Al", "Al", "Al", "Al", "Al", "Al", "Al", "Al", "Al", "Al", "Al", "Al", "Al", "Al", "Al", "Al", "Al", "Al", "Al", "Al", "Al", "Al", "Al", "Al", "Al", "Al", "Al"], "positions_A": [[-21.703, 4.014, 21.542], [-21.726, 6.115, 22.957], [-19.875, 5.066, 20.102], [-18.067, 4.022, 21.587], [-18.077, 6.126, 23.01], [-16.24, 5.078, 20.13], [-19.886, 7.162, 21.564], [-19.903, 9.265, 22.988], [-18.055, 8.212, 20.125], [-14.421, 4.034, 21.6], [-14.405, 6.141, 23.012], [-12.625, 5.083, 20.099], [-16.244, 7.176, 21.602], [-16.246, 9.279, 23.021], [-14.432, 8.239, 20.123], [-10.79, 4.036, 21.524], [-10.764, 6.127, 22.955], [-8.969, 5.088, 20.015], [-12.6, 7.18, 21.562], [-12.573, 9.281, 22.986], [-10.792, 8.221, 20.051], [-7.15, 4.026, 21.512], [-7.156, 6.124, 22.929], [-5.347, 5.054, 20.024], [-8.968, 7.19, 21.519], [-8.965, 9.28, 22.937], [-7.168, 8.234, 20.018], [-3.541, 4.017, 21.512], [-3.554, 6.11, 22.936], [-1.714, 5.067, 20.053], [-5.353, 7.16, 21.494], [-5.35, 9.252, 22.929], [-3.524, 8.195, 20.019], [-2.476, 5.117, 17.198], [-1.228, 2.556, 17.091], [0.024, 0.004, 17.09], [-4.992, 3.946, 17.121], [-3.74, 1.394, 17.248], [-7.491, 2.728, 17.174], [-6.244, 0.189, 17.075], [-11.264, 4.136, 17.079], [-10.016, 1.581, 17.172], [-8.755, -1.0, 17.282], [-13.744, 2.944, 17.143], [-12.505, 0.389, 17.096], [-16.239, 1.776, 17.102], [-14.989, -0.785, 17.128], [-18.722, 0.593, 17.122], [-17.481, -1.962, 17.12], [-1.873, 0.688, 15.094], [-0.624, 4.425, 15.094], [-19.358, -1.278, 15.094], [-4.371, -0.492, 15.094], [-3.122, 3.245, 15.094], [-6.869, 4.621, 15.094], [-5.62, 2.065, 15.094], [-10.616, -0.295, 15.094], [-9.367, 3.442, 15.094], [-8.118, 0.885, 15.094], [-13.114, -1.475, 15.094], [-11.865, 2.262, 15.094], [-15.612, 3.638, 15.094], [-14.363, 1.082, 15.094], [-18.109, 2.458, 15.094], [-16.86, -0.098, 15.094], [-1.249, 2.556, 13.061], [0.0, 0.0, 13.061], [-18.734, 0.59, 13.061], [-3.747, 1.377, 13.061], [-2.498, 5.113, 13.061], [-6.245, 0.197, 13.061], [-4.996, 3.933, 13.061], [-9.991, 1.573, 13.061], [-8.742, -0.983, 13.061], [-7.494, 2.753, 13.061], [-12.489, 0.393, 13.061], [-11.24, 4.13, 13.061], [-14.987, -0.787, 13.061], [-13.738, 2.95, 13.061], [-17.485, -1.966, 13.061], [-16.236, 1.77, 13.061], [-0.624, 4.425, 11.043], [-19.358, -1.278, 11.043], [-18.109, 2.458, 11.043], [-3.122, 3.245, 11.043], [-1.873, 0.688, 11.043], [-5.62, 2.065, 11.043], [-4.371, -0.492, 11.043], [-9.367, 3.442, 11.043], [-8.118, 0.885, 11.043], [-6.869, 4.621, 11.043], [-11.865, 2.262, 11.043], [-10.616, -0.295, 11.043], [-14.363, 1.082, 11.043], [-13.114, -1.475, 11.043], [-16.86, -0.098, 11.043], [-15.612, 3.638, 11.043], [0.0, 0.0, 9.015], [-18.734, 0.59, 9.015], [-17.485, -1.966, 9.015], [-2.498, 5.113, 9.015], [-1.249, 2.556, 9.015], [-4.996, 3.933, 9.015], [-3.747, 1.377, 9.015], [-8.742, -0.983, 9.015], [-7.494, 2.753, 9.015], [-6.245, 0.197, 9.015], [-11.24, 4.13, 9.015], [-9.991, 1.573, 9.015], [-13.738, 2.95, 9.015], [-12.489, 0.393, 9.015], [-16.236, 1.77, 9.015], [-14.987, -0.787, 9.015], [-19.358, -1.278, 6.979], [-18.109, 2.458, 6.979], [-16.86, -0.098, 6.979], [-1.873, 0.688, 6.979], [-0.624, 4.425, 6.979], [-4.371, -0.492, 6.979], [-3.122, 3.245, 6.979], [-8.118, 0.885, 6.979], [-6.869, 4.621, 6.979], [-5.62, 2.065, 6.979], [-10.616, -0.295, 6.979], [-9.367, 3.442, 6.979], [-13.114, -1.475, 6.979], [-11.865, 2.262, 6.979], [-15.612, 3.638, 6.979], [-14.363, 1.082, 6.979]]}}], "run_times": ["starting structure from the learned potential PET-MAD, 2 runs (113 to 129 atoms): 55 to 57 s each on 16 vCPUs (AMD EPYC).", "r²SCAN+rVV10 relaxation in our DFT code, 2 runs (113 to 129 atoms): 198 to 350 s each on 60 vCPUs (AMD EPYC).", "r²SCAN+rVV10 single point in our DFT code, 2 runs (113 to 129 atoms): 102 to 118 s each on 60 vCPUs (AMD EPYC).", "r²SCAN+rVV10 single points on the whole and its two parts in our DFT code, 2 runs (113 to 129 atoms): 104 to 167 s each on 60 vCPUs (AMD EPYC)."]}